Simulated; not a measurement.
{"formula": "C20H12Ag2O4", "space_group": "C2/c", "property": "effective masses", "method": {"name": "r²SCAN+rVV10 without spin–orbit coupling or phonons, as the bare bands' conductivity masses, averaged over each edge's carriers at 300 K", "program": "The DFT code and BoltzTraP2 26.3.1"}, "notes": ["The layers lie in the bc plane.", "A carrier's mass is the harmonic mean over directions.", "The distance to the next band is the least at one k-point, among the states within 0.1 eV of the edge.", "Values are capped at 50 mₑ. A heavier mass is only rough, and the interpolation's noise can make it far too light.", "Coordinates of k are in the reciprocal axes of the conventional cell.", "The remaining notes are on the crystal's structure and ground state.", "r²SCAN+rVV10 puts Cu's and Ag's filled d levels too high, so such a compound's gap is typically 0.6 to 1.1 eV too narrow, and can close."], "caution": "Some of these results are doubtful; see the notes after them.", "values": {"electron_mass_mₑ": 14, "electron_masses_by_direction_mₑ": {"along b": 6.4, "at 23° from the normal to the ab plane": 26, "along [10−1]": "over 50"}, "electron_mass_within_layers_mₑ": 11, "electron_density_of_states_mass_mₑ": 13, "effective_density_of_conduction_states_at_300_K_per_cm3": 1.2e+21, "conduction_bottom_at": "near k = (0, 0.13, 0)", "distance_to_the_next_conduction_band_eV": 0.0, "hole_mass_mₑ": 2.5, "hole_masses_by_direction_mₑ": {"along c": 1.3, "along b": 2.5, "normal to the bc plane": "over 50"}, "hole_mass_within_layers_mₑ": 1.7, "hole_density_of_states_mass_mₑ": 3.6, "effective_density_of_valence_states_at_300_K_per_cm3": 1.7e+20, "valence_top_at": "zone-boundary point k = (1, 0, 0)", "distance_to_the_next_valence_band_eV": 0.34}, "structure": {"cell": {"a": 16.413, "b": 11.149, "c": 9.262, "beta": 113.12}, "sites": [["Ag", "8f", 0.0132, 0.1447, 0.407], ["H", "8f", 0.1055, 0.4723, 0.9745], ["H", "8f", 0.1354, 0.3714, 0.1798], ["H", "8f", 0.1546, 0.0899, 0.8778], ["H", "8f", 0.1686, 0.4019, 0.6385], ["H", "8f", 0.2274, 0.5025, 0.9006], ["H", "8f", 0.2615, 0.2847, 0.3984], ["C", "4e", 0, 0.381, 0.25], ["C", "4e", 0, 0.5151, 0.25], ["C", "4e", 0, 0.7648, 0.25], ["C", "4e", 0, 0.8988, 0.25], ["C", "8f", 0.0591, 0.4221, 0.8775], ["C", "8f", 0.0621, 0.2971, 0.8788], ["C", "8f", 0.1329, 0.2365, 0.0119], ["C", "8f", 0.1653, 0.2896, 0.1611], ["C", "8f", 0.1737, 0.1306, 0.9926], ["C", "8f", 0.236, 0.24, 0.2854], ["C", "8f", 0.2253, 0.366, 0.7351], ["C", "8f", 0.2423, 0.0791, 0.1183], ["O", "8f", 0.0197, 0.0488, 0.6472], ["O", "8f", 0.0462, 0.3296, 0.3778]], "relaxed_in": "r²SCAN+rVV10", "starting_structure": "a measured one from the Crystallography Open Database"}, "ground_state": {"method": "r²SCAN+rVV10", "program": "dft", "energy_above_hull_meV_per_atom": 230, "magnetic_order": "none"}, "notes_on_the_results": {"notes": ["Electrons, whose edge lies at a point near k = (0, 0.13, 0): 6.38 mₑ along b, 25.5 at 23° from the normal to the ab plane and 55 along [10−1], with a harmonic mean of 14.0. Within the layers the mass runs from 6.38 mₑ along b to 35.6 along c, with a harmonic mean of 10.8. Their density-of-states mass, with all bands and valleys, is 13.0 mₑ. At the edge's own wavevector, the next band lies 0.06 eV higher. Among the states within 0.1 eV of the edge, that vertical distance falls to zero.", "Holes, whose edge lies at the zone-boundary point k = (1, 0, 0): 1.26 mₑ along c, 2.46 along b and 130 normal to the bc plane, with a harmonic mean of 2.48. Within the layers the mass runs from 1.26 mₑ along c to 2.46 along b, with a harmonic mean of 1.66. Their density-of-states mass, with all bands and valleys, is 3.64 mₑ. At the edge's own wavevector, the next band lies 0.53 eV lower. Among the states within 0.1 eV of the edge, that vertical distance falls to about 0.34 eV.", "The remaining notes are on the crystal's structure and ground state.", "Its volume ends 6% smaller than in the measured structure from which it began. The calculation leaves out thermal and zero-point expansion."], "on_the_method": {"known_error": "We have no test on bands as narrow as its electrons', whose masses depend strongly on the functional, and whose real carriers often hop as small polarons, while in our tests the holes' masses of nine semiconductors were 13% off HSE06's."}}, "run_times": {"this_property": ["r²SCAN+rVV10 single point with band energies, 6 runs (76 atoms, 12 k-points): from 10 s (bands at 1 k-point) to 93 s (bands at 320 k-points) on 16 vCPUs (AMD EPYC), summing to 5.2 min.", "BoltzTraP2, band interpolation and Boltzmann transport (76 atoms, 6 bands, 433 irreducible k-points): 5 s on 4 vCPUs (AMD EPYC).", "Together these used 84 vCPU-minutes."]}}